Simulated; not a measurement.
{"formula": "Rb4Mg3H10", "space_group": "Cmce", "property": "lattice thermal conductivity", "of": {"temperature_K": 600}, "method": {"name": "the phonons' Boltzmann equation with three-phonon, four-phonon and isotope scattering, and wave-like tunnelling between branches, on forces from r²SCAN", "program": "The DFT code, phono3py 4.13 and FourPhonon 1.3, with our own scripts for the force constants", "known_error": "In our tests near 300 K, some in PBEsol, crystals that were too anharmonic for this method or had imaginary modes came out at 0.3 to 4 times the measured value."}, "notes": ["The crystal is taken as perfectly ordered, and any mixing of its elements on one kind of site, as in a solid solution, would usually lower the conductivity, and greatly if their masses differ widely.", "An element's sites are numbered in the order in which the structure lists them.", "Wavevectors q are in the reciprocal axes of the conventional cell.", "The remaining notes are on the crystal's structure and ground state.", "The gap in r²SCAN is typically 20 to 30% too narrow, by our tests."], "caution": "Some of these results are doubtful; see the notes after them.", "structure": {"cell": {"a": 6.004, "b": 14.091, "c": 13.393}, "sites": [["Rb", "8f", 0, 0.04, 0.3611], ["Rb", "8f", 0, 0.243, 0.1042], ["Mg", "4a", 0, 0, 0], ["Mg", "8f", 0, 0.1239, 0.844], ["H", "8e", 0.25, 0.3856, 0.25], ["H", "8f", 0, 0.0252, 0.1447], ["H", "8f", 0, 0.2426, 0.3554], ["H", "16g", 0.2135, 0.0988, 0.9616]], "relaxed_in": "r²SCAN", "starting_structure": "a calculated one from the Materials Project"}, "values": {"conductivity_W_per_m_K": null}, "ground_state": {"method": "r²SCAN", "program": "dft", "energy_above_hull_meV_per_atom": 0, "magnetic_order": "none"}, "notes_on_the_results": {"notes": ["The conductivity isn't settled, since at 600 K the calculated widths of its phonons are on average 12.1% of their frequencies, and we trust this perturbation theory only up to 8%. Without four-phonon scattering, whose calculated rates are unsure once they are so high, the mean width would be 8.0%. The fitted force constants give no imaginary phonon.", "The solution itself came to 1.08 W/(m K), as a mean over directions. That and the figures below may be far off, and count as no values. In our tests, crystals that were too anharmonic mostly came out at 0.4 to 0.9 times their measured conductivities, but CuI at 4 times. The force constants were fitted to the forces in 44 randomly displaced supercells, with Born charges found by perturbation theory with r²SCAN.", "By direction, the solution came to 1.31 W/(m K) along a, 0.96 along b and 0.97 along c.", "The heat capacity is 2.06 MJ/(m³ K). In displacements as large as classical thermal motion's, the cubic forces are 30% of the harmonic ones. The strongest bonds set that figure, which says little of a loosely held atom. Over all the modes, most of which carry little heat, the phonons' widths are on average 12.1% of their frequencies, and would be 8.0% without four-phonon scattering. Four-phonon collisions make 22% of the scattering of those that carry the heat.", "Half of the heat is carried by phonons below 38 cm⁻¹, and nine tenths below 185, in a spectrum that reaches 1390 and whose widest gap runs from 271 to 382. Half is carried by free paths of over 13 nm, in modes that hold 0.58% of the heat capacity. Half is carried by phonons that are faster than 2.1 km/s, and half by those that live longer than 6.4 ps. These medians follow whichever modes still carry the heat, so more scattering can raise them.", "By frequency, in steps of 100 cm⁻¹ from zero, the shares of the heat are 88, 3, 2, 0, 1, 1 and 1%, with 4% above 700. By branch, counted from the lowest at each wavevector, the first 6 carry 23, 21, 17, 4, 5 and 3%, and the other 96 together 28%.", "These are the 8 modes with the largest shares of the heat on this mesh of 162 wavevectors, each with its number of equivalent wavevectors, its frequency, speed and lifetime, and their joint share: branch 3 at q = (0, 1/3, 0), ×2, 32 cm⁻¹, 3.8 km/s, 12 ps, 5.2%; branch 3 at q = (1/9, 0, 0), ×2, 27 cm⁻¹, 4.2 km/s, 13 ps, 4.7%; branch 2 at q = (1/9, 1/3, 1/3), ×8, 32 cm⁻¹, 2.2 km/s, 8.9 ps, 3.7%; branch 2 at q = (1/9, 0, 0), ×2, 15 cm⁻¹, 2.4 km/s, 26 ps, 3.0%; branch 1 at q = (0, 1/3, 0), ×2, 19 cm⁻¹, 2.3 km/s, 19 ps, 2.9%; branch 2 at q = (1/9, 1/3, 0), ×4, 26 cm⁻¹, 2.4 km/s, 10 ps, 2.8%; branch 1 at q = (1/9, 1/3, 1/3), ×8, 30 cm⁻¹, 2.0 km/s, 7.8 ps, 2.8%; branch 1 at q = (1/9, 0, 0), ×2, 14 cm⁻¹, 2.3 km/s, 25 ps, 2.7%. The modes nearest Γ also stand for the longer waves that the mesh misses, so their shares, and those of the lowest frequencies, depend on the mesh. The four-phonon rates are sampled at random, so the lifetime and share of a mode that is scattered mostly that way can be far off.", "It would be 25% higher without four-phonon scattering, the same with one isotope of each element, and the same by relaxation times, which treat every collision as resisting the flow. Tunnelling between modes gives 43% of it, or 0.46 W/(m K), which is left out of the shares of the heat above. Our own correction for the longest sound waves, which phono3py's mesh samples poorly, gives 10% of the conductivity. In grains of 100 nm, whose walls scatter every phonon, it is 0.98 W/(m K), or 91% as much. That includes 0.46 W/(m K) of tunnelling, which was calculated again with the walls' scattering added to the modes' widths. Of the heat in those grains, tunnelling aside, half is carried below 40 cm⁻¹ and nine tenths below 223, and the lowest three branches carry 55%. With tunnelling, the conductivity within such a grain is 1.18 W/(m K) along a, 0.85 along b and 0.91 along c. Tunnelling isn't calculated again for the mean values without four-phonon scattering and with one isotope of each element, but is held at 0.46 W/(m K).", "By the fitted force constants, the lowest optical mode at Γ is 45 cm⁻¹, with 93% of its kinetic energy on Rb (50% on Rb2 and 43% on Rb1); and the lowest mode of the waves that double the cell, at q = (0, 0, 1/2), is 30 cm⁻¹, moving the atoms mostly along a, with 83% of its kinetic energy on Rb (44% on Rb2 and 40% on Rb1) and 15% on Mg. Under 40 cm⁻¹ the fit can be off by tens of cm⁻¹, and can hide a weak instability. A mode can be low because its atoms are heavy, so these shares needn't show which atom is held most loosely.", "At 600 K its phonons are strongly damped. Heat then also shifts their frequencies, which is left out, and can change the value by a third or more. Hydrogen's zero-point motion is large, and its effect on the force constants is left out. In our test, r²SCAN gave LiH 1.5 times its measured conductivity, and NaH 3 times a pressed pellet's.", "A separate calculation of its harmonic spectrum, by frozen waves, found no imaginary mode at its own wavevectors."]}, "run_times": {"this_property": ["Drawing of randomly displaced supercells: 4 s on 4 vCPUs (AMD EPYC).", "r²SCAN single point, 48 runs: from 11 s (102 atoms, 6 k-points) to 50 s (170 atoms, 2×2×2 k-mesh) on 16 vCPUs (AMD EPYC), summing to 17 min.", "r²SCAN DFPT permittivity and Born charges with their ground state (34 atoms, 16 k-points, further k-points of its own for the field's response): 23 s on 16 vCPUs (AMD EPYC).", "phono3py and FourPhonon, phonon Boltzmann transport with three-phonon scattering and randomly sampled four-phonon processes, after a fit of force constants to given forces (34 atoms, 162 three-phonon q-points): 7.0 min on 16 vCPUs (AMD EPYC).", "Together these used 6.6 vCPU-hours."]}}